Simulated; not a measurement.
{"formula": "Y5Bi3", "space_group": "P6_3/mcm", "property": "magnetic ground state among collinear orders", "method": {"name": "r²SCAN+rVV10", "program": "dft", "known_error": "On metals with no moment on V to Ni or in an f shell in our tests, it told rightly whether a magnet has a net moment or is an antiferromagnet in 4 of 7, gave moments to 7 of 18 that have no magnetic order, and made weak magnets' moments several times too large. Its competing phases and elements may have used any of our builds. Put on one zero, their energies agreed within 0.13 meV per atom in nine of ten, but about one magnetic run in fifty ended in another state."}, "notes": ["The moments are spins alone, and a site's is that within a sphere whose radius is about 0.4 of its atom's shortest bond.", "A label such as Y1 counts that element's sites, in the structure's order.", "The values with spin–orbit coupling rest on a further run, with no atom moved and the spins started along c. All the others leave it out."], "caution": "Some of these results are doubtful; see the notes after them.", "values": {"magnetic_order": "ferromagnetic", "kind_of_order_is_decided_in_this_method": false, "net_moment_μB_per_formula_unit": 1.26, "magnetisation_T": 0.064, "site_moments_μB": {"Y1": 0.27, "Y2": 0.06}, "spin_polarisation_at_fermi_level_percent": -15, "with_spin_orbit": {"sizes_of_spin_moments_μB": {"Y": {"from": 0.07, "to": 0.27}}, "net_spin_moment_μB_per_formula_unit": 1.33}, "without_it_on_the_same_k_points": {"sizes_of_spin_moments_μB": {"Y": {"from": 0.07, "to": 0.27}}, "net_spin_moment_μB_per_formula_unit": 1.32}, "list_of_orders": [{"order": "parallel spins", "energy_meV_per_magnetic_atom": 0}, {"order": "spins opposed in none of the Y1–Y1 pairs at 3.19 Å and all at 5.27 Å", "energy_meV_per_magnetic_atom": 4.6}, {"order": "spins opposed in none of the Y1–Y1 pairs at 3.19 Å and 1/3 at 5.27 Å", "energy_meV_per_magnetic_atom": 4.7}, {"order": "spins opposed in none of the Y1–Y1 pairs at 3.19 Å and 2/3 at 5.27 Å", "energy_meV_per_magnetic_atom": 5.9}]}, "structure": {"cell": {"a": 9.131, "c": 6.374}, "sites": [["Y", "4d", "1/3", "2/3", 0], ["Y", "6g", 0.2457, 0, 0.25], ["Bi", "6g", 0.6123, 0, 0.25]], "relaxed_in": "r²SCAN+rVV10", "starting_structure": "a calculated one from the Open Quantum Materials Database"}, "ground_state": {"method": "r²SCAN+rVV10", "program": "dft", "energy_above_hull_meV_per_atom": 0}, "notes_on_the_results": {"notes": ["By their coarse meshes of k-points, the list's energies can be several meV off.", "The polarisation is averaged over about 0.1 eV, and is negative since it favours the minority spin.", "The magnetic order is undecided, since the lowest states are too close to rank with confidence. One of them has opposed spins and no net moment, and the values are for another. DFT often gives a metal weak moments that the real one lacks, so this one's may not be real.", "This is the lowest state found from 14 collinear starts. The list's distances and energies, per magnetic atom, are from rougher runs with fewer k-points, on the structure relaxed from parallel spins. With the full k-points, and relaxed only where that promised a gain, the best other state lies 2.1 meV per magnetic atom higher. The list leaves out further states, from +21 up. The atoms that count as magnetic here are 2/5 of the Y."]}}